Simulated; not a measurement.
{"formula": "CrAsO4", "space_group": "Pnma", "property": "surface energy and band edges", "of": {"face": "(0 1 0)", "termination": "half a plane of Cr, with O at 0.15 Å beneath it as cut"}, "method": {"name": "r²SCAN+U (U = 1 eV on Cr) on a slab, with HSE06 for the band edges that are marked so", "program": "dft", "known_error": "Magnets with a gap are untested, and on ten faces of other crystals ionisation energies were on average 0.8 eV too low in r²SCAN and 0.4 eV off in HSE06, and up to 1.7 and 1.1 too low. No slab in those tests had a U."}, "notes": ["The slab was started in the crystal's magnetic order, and no other was tried at the face.", "The band edges are the crystal's own, and leave out the face's states in the gap.", "The moments are sizes, for each element's outermost atoms, however deep those lie. Each is within a sphere whose radius is about 0.4 of its atom's shortest bond, so a change in that bond at the face changes the value by that alone.", "The cut leaves half of one plane on each side, and a face that ends in a whole plane can have very different values.", "The cut breaks 14.0 Cr–O (1.93 to 2.07 Å) bonds per nm², for the two new faces together.", "With a U, the d or f electrons at a face may have several states, and no other was sought.", "The slab is bare and stoichiometric. A learned potential (PET-OMat) chose its cut and starting positions, from which r²SCAN+U relaxed it, with its middle held. A reconstruction may have been missed.", "The remaining notes are on the crystal's structure and ground state.", "A real form can lie above another if it is made at high pressure or temperature. DFT can also misrank two forms, as r²SCAN puts rutile above anatase, and hcp Co above bcc.", "In our tests on oxides, the gap in r²SCAN with a U missed measured ones by 0.5 eV on average, and was about as often too wide as too narrow.", "r²SCAN+U can choose the wrong magnetic order, or give one to a crystal that really has none."], "caution": "Some of these results are doubtful; see the notes after them.", "values": {"surface_energy_J_per_m2": 1.41, "ionisation_energy_eV": 6.16, "electron_affinity_eV": 3.8, "ionisation_energy_hse06_eV": 7.1, "electron_affinity_hse06_eV": 3.24, "gap_at_face_eV": 1.8, "empty_surface_states_below_conduction_bottom_eV": 0.55, "tensile_surface_stress_averaged_over_directions_N_per_m": -0.9, "outer_atoms_move_out_from_slab_middle_A": {"Cr": -0.31}, "moment_within_spheres_of_topmost_atoms_μB": {"Cr": 2.34}, "their_moment_within_spheres_in_the_crystal_μB": {"Cr": 2.41}}, "structure": {"cell": {"a": 8.991, "b": 6.28, "c": 4.778}, "sites": [["Cr", "4a", 0, 0, 0], ["As", "4c", 0.1807, 0.25, 0.4775], ["O", "4c", 0.1144, 0.25, 0.8162], ["O", "4c", 0.3707, 0.25, 0.4125], ["O", "8d", 0.1253, 0.0246, 0.3267]], "relaxed_in": "r²SCAN+U (U = 1 eV on Cr)", "starting_structure": "a calculated one from the Materials Project", "slab": {"atoms": 72, "thickness_A": 18.8, "surface_cell": {"a": 4.78, "b": 8.99, "gamma": 90.0}}}, "ground_state": {"method": "r²SCAN+U", "program": "dft", "energy_above_hull_meV_per_atom": 19, "magnetic_order": "ferromagnetic", "kind_of_order_is_decided_in_this_method": false}, "notes_on_the_results": {"notes": ["Relaxing moves O atoms by up to 1.5 Å, so the values are of a face that has rearranged, and may no longer end as it was cut.", "Another cut of this face gives 1.3 J/m², as the mean of its two sides.", "The remaining notes are on the crystal's structure and ground state.", "The crystal lies 19 meV per atom above another structure of this formula, one from our own calculations in space group Pbcn.", "The magnetic order is undecided, since the lowest states are too close to rank with confidence.", "The gap depends on the order: in r²SCAN+U and on the same k-points, another state, with opposed spins and no net moment, has a gap that is 0.28 eV wider."]}, "run_times": {"this_property": ["The learned potential PET-OMat, first guess at the structure, which DFT may not use (24 atoms): 9 s on 4 vCPUs (AMD EPYC).", "The learned potential PET-OMat, screening and relaxations of candidate slabs, 4 runs: from 2.1 min (at most 96 atoms, 1 face) to 12 min (at most 96 atoms, 12 faces) on 16 vCPUs (AMD EPYC), summing to 25 min.", "r²SCAN+U relaxation in a fixed cell, 8 runs (spin-polarised, cell with vacuum): from 45 s (48 atoms, 12 k-points, 6 steps) to 2.6 min (144 atoms, 4 k-points, 6 steps) on 16 vCPUs (AMD EPYC), summing to 11 min.", "r²SCAN+U single point, 17 runs (spin-polarised): from 16 s (24 atoms, 120 k-points) to 20 min (144 atoms, 42 k-points, cell with vacuum) on 16 vCPUs (AMD EPYC), summing to 42 min.", "r²SCAN+U single point (24 atoms, 60 k-points, spin-polarised): 24 s on 4 vCPUs (AMD EPYC).", "r²SCAN+U single point (24 atoms, 50 k-points, spin-polarised): 38 s on 4 vCPUs (Intel Xeon Platinum 8488C).", "r²SCAN+U single point with band energies, 4 runs (spin-polarised, cell with vacuum): from 2.4 min (72 atoms, 10 k-points, bands at 18 k-points) to 7.1 min (144 atoms, 9 k-points, bands at 14 k-points) on 16 vCPUs (AMD EPYC), summing to 15 min.", "r²SCAN+U single point with band energies (24 atoms, 32 k-points, bands at 1 k-point, spin-polarised): 23 s on 4 vCPUs (AMD EPYC).", "HSE06 single point with band energies (24 atoms, 32 k-points, bands at 1 k-point, spin-polarised): 68 s on 16 vCPUs (AMD EPYC).", "HSE06 single point, 4 runs (spin-polarised, cell with vacuum): from 2.9 min (48 atoms, 6 k-points) to 6.4 min (96 atoms, 4 k-points) on 16 vCPUs (AMD EPYC), summing to 17 min.", "Together these used 30 vCPU-hours.", "These runs were for 4 cuts of its faces together."]}}